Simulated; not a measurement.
{"formula": "CsCaF3", "space_group": "Pm-3m", "property": "effective masses", "method": {"name": "r²SCAN without spin–orbit coupling or phonons, as the bare bands' conductivity masses, averaged over each edge's carriers at 300 K", "program": "The DFT code and BoltzTraP2 26.3.1", "known_error": "We have no test on bands as narrow as its holes', whose masses depend strongly on the functional, and whose real carriers often hop as small polarons, while in our tests the electrons' masses of 12 semiconductors were 8% off HSE06's."}, "notes": ["The distance to the next band is the least at one k-point, among the states within 0.1 eV of the edge.", "The remaining notes are on the crystal's structure and ground state.", "The gap of a halide in r²SCAN is typically 25 to 35% too narrow, by our tests."], "caution": "Some of these results are doubtful; see the notes after them.", "structure": {"cell": {"a": 4.517}, "sites": [["Cs", "1a", 0, 0, 0], ["Ca", "1b", 0.5, 0.5, 0.5], ["F", "3c", 0, 0.5, 0.5]], "relaxed_in": "r²SCAN", "starting_structure": "a calculated one from the Materials Project"}, "values": {"electron_mass_mₑ": 0.46, "electron_density_of_states_mass_mₑ": 0.46, "effective_density_of_conduction_states_at_300_K_per_cm3": 7.7e+18, "conduction_bottom_at": "Γ", "distance_to_the_next_conduction_band_eV": 0.75, "hole_mass_mₑ": 7.0, "hole_density_of_states_mass_mₑ": 25, "effective_density_of_valence_states_at_300_K_per_cm3": 3.1e+21, "valence_top_at": "R", "distance_to_the_next_valence_band_eV": 0.0}, "ground_state": {"method": "r²SCAN", "program": "dft", "energy_above_hull_meV_per_atom": 0, "magnetic_order": "none"}, "notes_on_the_results": {"notes": ["Three bands meet at the valence top.", "HSE06 puts the valence top at Γ, so the holes' masses may differ from these.", "With spin–orbit coupling the valence top is at Γ, so the holes' masses may differ from these."]}, "run_times": {"this_property": ["r²SCAN single point with band energies, 5 runs (5 atoms, 5×5×5 k-mesh): from 4 s (bands at 35 k-points) to 9 s (bands at 320 k-points) on 4 vCPUs (AMD EPYC), summing to 33 s.", "BoltzTraP2, band interpolation and Boltzmann transport (5 atoms, 7 bands, 234 irreducible k-points): 10 s on 4 vCPUs (Intel Xeon).", "Together these used 2.9 vCPU-minutes."]}}